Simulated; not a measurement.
{"formula": "MnB", "space_group": "Cmcm", "property": "barrier to an atom's migration", "of": {"atom": "B", "mechanism": "vacancy", "path": "the easiest"}, "method": {"name": "r²SCAN in a supercell, on paths from nudged elastic bands in the learned potential PET-OMat", "program": "The DFT code, with UPET 0.3.1 and ASE 3.30 for the paths", "known_error": "For vacancies in eight pure metals in our tests, plain r²SCAN missed measured barriers by 0.12 eV on average."}, "notes": ["The barrier is the least energy, above the lowest form of one isolated vacancy, at which the hops that were found join into an endless path. The energy to make the vacancy, its binding to other defects, and zero-point motion are left out.", "The supercell has 64 atoms and repeats every 8.4 Å, with the crystal's lattice held. The vacancy is neutral, since the crystal is a metal.", "The potential's own figures and the size corrections come from structures that the learned potential PET-OMat relaxed and DFT didn't. The potential was trained on PBE.", "Each energy has its own size correction, for the strain between the defect and its periodic copies, which the potential finds in a cell of 320 atoms.", "PET-OMat takes no spins as input, and learned mostly from parallel ones.", "The search follows a limited number of forms and hops, and can miss a lower path.", "Fixed settings of the search for hops, unless a run says otherwise: BFGS relaxes the defect's forms to 0.015 eV/Å or for 150 steps, whichever comes first. Each hop is first relaxed halfway along, in up to 5 of the roomiest ways past the atoms in between. Only hops that may bear on a barrier, and a few more, get a band, by one of those ways. Another way gets one only if its middle lies below that band's top, so a lower way can be missed. A band starts with 5 to 9 images between its ends, and has springs of 1 eV/Å² and the improved tangent. FIRE moves it to 0.3 eV/Å or for 25 steps, and then, with its top image climbing and looser limits for the others, to 0.04 eV/Å or for 80 steps. A band that passes a resting place is split there. A top image that hasn't settled is then moved on its own, by BFGS. A hop is given up if its ends relax to other places, if over 0.12 eV/Å is left on its top image, or if an atom jumps over 2.2 Å between images. In a larger cell BFGS relaxes each form and saddle to 0.01 eV/Å or for 110 steps, with a saddle kept from moving along its unstable mode, or along its band if none is found. It counts as lost there if its fastest atom's distance to one of its 4 nearest neighbours changes by over 0.3 Å. Any band still running 120 minutes into the search is stopped, and so is any relaxation at 180 minutes.", "Fixed settings of the denser bands in PET-OMat: up to 12 hops that still have no saddle, and may decide the easiest path or the barrier that was asked for, get such bands from two starts, and keep the lower. Those have 7 to 35 images between their ends, whatever number the run has set, and springs of 5 eV/Å². FIRE moves them whole for up to 250 steps, and only then do their top images climb, by BFGS. They are given up 220 minutes into the search, and in this potential the search's other two limits on time are 180 minutes longer than usual.", "Fixed settings of DFT's correction of a hop: it takes up to 10 quasi-Newton steps, which start from the potential's force constants and move no atom over 0.2 Å. They end once the next is predicted to change the energy by under 0.02 eV, or 0.06 after the last that is allowed, and that change is added. A saddle whose first forces reach 0.15 eV/Å (rms) is also tested by a step off it, if any step is left.", "The remaining notes are on the crystal's structure and ground state.", "r²SCAN can give a metal moments that are too large, or that the real one lacks, and can choose the wrong order."], "values": {"barrier_eV": 0.97, "path_crosses_the_crystal": "along c", "hops_calculated_in_DFT": [{"between": "two B sites", "length_Å": 1.8, "direction": "in the bc plane", "saddle_above_the_lowest_form_eV": 0.97}], "neighbours_of_the_moving_atom": {"at_the_limiting_saddle": "4 Mn at 2.04 Å and 2 B at 2.21 Å", "nearest_other_atom_there": "Mn at 2.80 Å", "nearest_Mn_there_had_they_not_moved": "1.99 Å", "nearest_Mn_when_it_is_on_its_lattice_site": "7 at 2.18 Å"}, "size_correction_in_the_barrier_eV": -0.01, "by_the_learned_potential_alone": {"barrier_eV": 0.85, "energies_along_the_limiting_hop_without_size_correction_eV": [0.0, 0.22, 0.65, 0.85, 0.7, 0.25, 0.0], "limiting_hop_bows_by_Å": 0.0}}, "structure": {"cell": {"a": 2.972, "b": 7.625, "c": 2.945}, "sites": [["Mn", "4c", 0, 0.1441, 0.25], ["B", "4c", 0, 0.4316, 0.25]], "relaxed_in": "r²SCAN", "starting_structure": "a calculated one from the Materials Cloud three-dimensional crystals database, as copied in the data set Massive Atomic Diversity"}, "ground_state": {"method": "r²SCAN", "program": "dft", "energy_above_hull_meV_per_atom": 11, "magnetic_order": "ferromagnetic"}, "notes_on_the_results": {"notes": ["The supercell's net moment is 68.0 μB with the vacancy at rest, and 67.6 at the saddle. Each was started from one pattern of spins, and other states of the spins or orbitals, which weren't searched, could shift the barrier.", "On the potential's vacancy and saddle, r²SCAN found forces of 0.11 eV/Å (rms). Relaxing them in r²SCAN moved atoms by up to 0.04 Å. That took 1 step for the vacancy and 1 step for the saddle.", "Of 6 candidate hops, the potential has a finished band for 5. With no correction for the cell's size, it has the limiting hop's top at 0.85 eV. The lowest hops that this calculation left to the potential are one of 2.97 Å along a, with its top at 2.88 eV; one of 3.47 Å, at 3.43 eV; one of 4.09 Å along ⟨110⟩, at 3.59 eV. Those with no finished band include one of 3.48 Å, whose roughly relaxed middle lies at 4.92 eV.", "By the potential alone, on structures that it relaxed and with its size corrections, joining hops into one network in the ac plane takes 2.0 eV more than its own easiest path.", "Joining hops into one network in all three directions takes 3.89 eV, by a calculation that rests partly on structures which only the potential relaxed.", "In the supercell the potential has 0.85 eV for the saddle that limits its own easiest path, and on the same structures, with no atom moved, a second potential, MACE-MPA-0, has 0.75 eV.", "The remaining notes are on the crystal's structure and ground state.", "The crystal lies 11 meV per atom above another structure of this formula, a measured one (COD 4003013) in space group Pnma."]}, "run_times": {"this_property": ["The learned potential PET-OMat, relaxations and nudged elastic bands for a vacancy's hops, then single points of the smaller cell in MACE-MPA-0 (63 atoms, at least 5 paths, minima and saddles relaxed again with 319 atoms): 5.6 min on 16 vCPUs (AMD EPYC).", "The learned potential PET-OMat, finite-difference Hessian to precondition DFT's steps, 2 runs (63 atoms): 51 to 61 s each on 4 vCPUs (AMD EPYC).", "r²SCAN single point, 4 runs (63 atoms, 5×5×5 k-mesh, spin-polarised): 1.8 to 3.0 min each on 16 vCPUs (AMD EPYC), summing to 9.1 min.", "Together these used 4.0 vCPU-hours."]}}